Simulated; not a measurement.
{"formula": "Ni2Pt6Al", "space_group": "P4_2/mnm", "property": "Bader charges", "method": {"name": "r²SCAN, with Bader's analysis of the density", "program": "our DFT code", "known_error": "In our tests on over 100 crystals, our DFT code's and VASP's mean charges of an element differed by 0.01 e in the median, and by about 0.3 e at most, in perchlorates, where our DFT code's match a calculation with all the electrons."}, "notes": ["Sites are numbered by element in the order of the structure's list, and are given only where an element's atoms differ by 0.05 e or more.", "A Bader charge is not an oxidation state: in a salt it's usually smaller, and in an alloy it also counts how the atoms share the space.", "Our own script averages the atoms' charges, and gives any maximum of the density on a bond between two like atoms of a non-metal or metalloid to those atoms.", "Electrons between the atoms, as in an electride, count as an atom's unless the density has a maximum there.", "The values leave out spin–orbit coupling.", "The remaining notes are on the crystal's structure and ground state.", "r²SCAN can give a metal moments that are too large, or that the real one lacks, and can choose the wrong order."], "structure": {"cell": {"a": 8.046, "c": 3.907}, "sites": [["Ni", "4f", 0.3212, 0.3212, 0], ["Pt", "4g", 0.3536, 0.6464, 0], ["Pt", "8i", 0.0089, 0.6764, 0], ["Al", "2a", 0, 0, 0]], "relaxed_in": "r²SCAN", "starting_structure": "a calculated one from the Alexandria database"}, "values": {"mean_charges_e": {"Ni": 0.43, "Pt": -0.52, "Al": 2.27}, "charges_of_unlike_sites_e": {"Pt1": -0.68, "Pt2": -0.44}, "mean_basin_volumes_Å3": {"Ni": 10.0, "Pt": 17.0, "Al": 4.4}}, "ground_state": {"method": "r²SCAN", "program": "our DFT code", "energy_above_hull_meV_per_atom": 11, "magnetic_order": "ferromagnetic"}, "run_times": {"this_property": ["Our DFT code, r²SCAN single point with Bader charges (18 atoms, 324 k-points, spin-polarised): 48 s on 16 vCPUs (AMD EPYC)."]}}